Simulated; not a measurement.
{"formula": "MoNiRhPt", "space_group": "I-4m2", "property": "electric field gradients and quadrupole couplings", "method": {"name": "r²SCAN", "program": "our DFT code", "known_error": "These runs use's own PAW data, which differ from the ground state's."}, "notes": ["The gradients are for atoms at rest. Vzz is the tensor's principal value of largest size. A coupling is the size of eQVzz/h, for the isotope's tabulated quadrupole moment Q (Stone, IAEA, INDC(NDS)-0833, 2021).", "Spin–orbit coupling is left out, which can move the gradients at and beside Pt. In our tests it moved some heavy elements' by next to nothing, and Bi's in Bi₂Se₃ by over half.", "We haven't compared a gradient at Pt with measurement, so the known error doesn't cover it."], "caution": "Some of these results are doubtful; see the notes after them.", "values": {"sites": {"Mo": {"Vzz_1e21_V_per_m2": 0.49, "asymmetry": 0.0, "isotope": "95Mo", "quadrupole_coupling_size_MHz": 0.26, "highest_NQR_line_MHz": 0.078}, "Ni": {"Vzz_1e21_V_per_m2": -3.17, "asymmetry": 0.0, "isotope": "61Ni", "quadrupole_coupling_size_MHz": 12.4, "highest_NQR_line_MHz": 6.21}, "Rh": {"Vzz_1e21_V_per_m2": 0.51, "asymmetry": 0.0}, "Pt": {"Vzz_1e21_V_per_m2": 1.06, "asymmetry": 0.0, "Vzz_axis": "along c"}}}, "structure": {"cell": {"a": 3.805, "c": 7.557}, "sites": [["Mo", "2a", 0, 0, 0], ["Ni", "2b", 0, 0, 0.5], ["Rh", "2c", 0, 0.5, 0.25], ["Pt", "2d", 0, 0.5, 0.75]], "relaxed_in": "r²SCAN", "starting_structure": "a calculated one from the Alexandria database"}, "ground_state": {"method": "r²SCAN", "program": "our DFT code", "energy_above_hull_meV_per_atom": 14, "magnetic_order": "none"}, "notes_on_the_results": {"notes": ["At Pt, a coarser mesh of k-points changes the gradient by 5%.", "By Löwdin's projections in our DFT code, Pt's d orbitals hold 8.82 electrons, and dxy + dx²−y² − (dxz + dyz)/2 − dz² is −0.01, with z along the axis of Vzz. These counts move charge from anions to cations, so they compare only between sites with like neighbours, and to about 0.03 electron. A positive imbalance makes Vzz more positive, but uneven p orbitals, which aren't counted, often outweigh it.", "The gradient at Pt is what is left of large parts that cancel.", "The gradient at Ni is less sure than the known error says. In our repeats of gradients over 0.3 × 10²¹ V/m² that passed our other checks, our DFT code's and VASP's sizes differed by over a quarter at 17 of 48 sites of Ni, against 4% of the sites of most other elements.", "At Mo, Ni and Rh, a coarser mesh of k-points may change the gradient by up to a quarter, or by 0.04 × 10²¹ V/m² where it is small."]}, "run_times": {"this_property": ["Our DFT code, r²SCAN single point with electric field gradients (4 atoms, 18,000 k-points): 2.5 min on 4 vCPUs (Intel Xeon).", "Our DFT code, r²SCAN single point with electric field gradients on a coarser k-mesh as a check (4 atoms, 7,776 k-points): 76 s on 4 vCPUs (Intel Xeon).", "Our DFT code, r²SCAN single point (4 atoms, 3,888 k-points): 36 s on 4 vCPUs (AMD EPYC).", "Together these used 17 vCPU-minutes."]}}